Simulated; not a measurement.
{"material": "amorphous SiO₂/largely crystalline HfO₂ with an oxide layer of 75% Be and 25% Th", "family": "dipole layers between amorphous silica and largely crystalline hafnia", "design": {"dopant": "Be", "codopant": "Th", "share": 25}, "added_cations_1e14_per_cm2": {"Be": 5.44, "Th": 1.81}, "method": "Learned potentials made this structure. NEP89 quenched the two films, and PET-MAD relaxed them, and then, with every mass set to 25 u, melted the middle of the stack at 5000 K, held it at 3200 K for 4.5 ps, cooled it to 1400 K in 9 ps and then to 100 K, and relaxed it. r²SCAN at 500 eV (PAW, Γ point, dipole correction) then relaxed it for up to 12 steps, towards 0.12 eV/Å. Atoms tagged 0 stayed where the potentials put them, and those tagged 2 moved as one body. The undoped stacks' and crystalline oxides' values were calculated beforehand in the DFT code, with the same PAW files. A threshold shift is the vacuum step of a blank, which is the same stack with a layer of HfO₂, less this stack's.", "check_against_measurements": "This method missed its check: for six elements, differences between mean shifts were 0.32 V off, where 0.25 was allowed and predicting no change gives 0.44. That supports a large change's direction, and not its size. The other quantities are unchecked. No measured shift was compared for Be. No measured shift was compared for Th.", "limits": "There is no silicon channel, gate metal or fixed charge, and the layer was put at the interface by hand. The potentials have no explicit long-range electrostatics. PET-MAD's energies favour large dipoles more than r²SCAN's do, so it probably exaggerates differences between layers. The slab's free faces can set its gap. The melt's height is fixed by an assumed volume for each oxide, which the added thickness mostly repeats.", "note": "This is one small glass. Its step scatters from glass to glass by 0.6 to 1.2 V, depending on the layer, so only the mean of many is a prediction. A state's shares are as the DFT code divides it among the atoms, and another division would give other shares.", "zero_of_the_shifts": "The blank only adds HfO₂ to HfO₂, which should shift nothing, yet its vacuum step lies 0.26 ± 0.05 V from that of the stack with no layer, for an unknown cause. So the zero of these shifts is unsure by about that much, and those from the blank were mostly more negative than the measured ones. This layer's mean shift is negative from the blank and positive from the stack with no layer, so the calculation doesn't show which way it moves a threshold.", "threshold_shift_of_all_cells_V": {"mean": -0.109, "standard_error": 0.065, "cells": 127, "mean_from_the_stack_with_no_layer": 0.157}, "r2SCAN": {"vacuum_step_hafnia_less_silica_eV": -1.564, "slab_gap_eV": 3.661, "highest_filled_state_shares": {"O": 0.95, "Si": 0.0, "Hf": 0.05, "Th": 0.0, "Be": 0.0}, "lowest_empty_state_shares": {"O": 0.39, "Si": 0.0, "Hf": 0.61, "Th": 0.0, "Be": 0.0}, "threshold_shift_V": -0.02, "largest_force_left_eV_per_angstrom": 0.075, "dopants": {"Be": {"effective_coordination_number": 3.26, "oxygen_bond_angstrom": 1.577, "share_of_its_oxygens_on_Si": 0.62, "share_of_its_oxygens_on_Hf": 0.31}, "Th": {"effective_coordination_number": 5.47, "oxygen_bond_angstrom": 2.352, "share_of_its_oxygens_on_Si": 0.67, "share_of_its_oxygens_on_Hf": 0.33}}, "Si_O_Si_bridges": 39, "oxygens_on_one_Si": 17, "O_O_bonds": 0}, "structure_from_the_learned_potentials": {"cell_angstrom": [10.5, 10.5, 28.0], "elements": "O O Si O O O O Si O O O Si O O O Si O Si Si O O O O O O O Si O Si Si O O O Si O O Si O Si O Si O O O O Si O O Si O Si O O O O Si O O Si O O Si Si O O Si Si O Si Si O O O Hf O Hf O Hf Hf Hf Hf Hf O O O O O Hf O O O O O O O Hf O Hf O Hf O Hf O O Hf O Hf O Hf O O O Hf O O O O Hf O O O O O Hf O Hf Hf O O O Hf O Hf O O O O Hf O Hf O O O O Th O O Be Be Be O O Be O O Th O Be O O O Be", "tags": "011101100111100111110100110110010101000001100110000011000111101100001101111222121222221211121211222122211122121111222122121211211211111122222121111111111111111111", "positions_angstrom": [[8.967, 6.445, 8.171], [1.697, 9.052, 12.209], [2.512, 2.545, 11.471], [4.905, 6.665, 9.826], [9.405, 0.626, 8.057], [9.897, 7.367, 11.852], [9.433, 5.03, 10.32], [9.169, 3.607, 6.302], [5.308, 5.463, 5.343], [4.352, 1.298, 13.811], [4.639, 5.022, 11.914], [8.302, 7.194, 11.766], [3.911, 6.952, 18.768], [7.286, 8.563, 7.934], [1.901, 3.538, 7.584], [1.826, 10.07, 10.988], [5.079, 0.104, 11.544], [1.937, 4.284, 9.014], [9.635, 10.422, 9.495], [2.837, 9.626, 9.779], [4.008, 9.13, 7.423], [3.546, 4.797, 9.29], [6.119, 5.39, 7.775], [0.86, 5.498, 8.844], [4.012, 2.499, 10.889], [8.558, 0.505, 10.539], [3.455, 10.267, 8.419], [8.613, 3.065, 11.497], [6.68, 8.523, 13.961], [6.698, 5.622, 6.224], [3.082, 10.198, 5.261], [0.555, 0.141, 10.172], [2.336, 0.606, 7.595], [7.793, 1.7, 11.33], [7.866, 4.524, 5.876], [2.155, 3.176, 12.919], [9.377, 0.523, 6.43], [7.292, 7.122, 5.868], [1.704, 3.716, 5.981], [3.676, 7.601, 5.128], [1.979, 0.696, 6.0], [2.47, 6.432, 11.139], [7.978, 5.663, 12.284], [3.804, 6.419, 7.308], [4.608, 0.813, 8.941], [4.928, 2.472, 14.814], [6.345, 2.016, 15.55], [8.884, 2.026, 5.977], [8.414, 7.812, 8.845], [9.402, 3.874, 7.887], [4.685, 5.792, 8.499], [0.396, 0.261, 5.852], [1.658, 3.302, 10.266], [2.241, 0.955, 11.796], [2.661, 4.949, 5.418], [9.754, 5.168, 8.792], [0.123, 4.007, 5.619], [0.014, 1.734, 13.318], [4.247, 7.118, 14.824], [5.128, 3.9, 14.201], [7.738, 7.422, 10.257], [7.172, 8.71, 6.3], [9.088, 4.555, 11.82], [6.477, 2.01, 10.452], [8.358, 9.813, 5.931], [4.127, 9.036, 5.807], [3.829, 6.07, 5.725], [2.122, 2.226, 5.424], [3.901, 5.87, 10.854], [5.027, 1.288, 10.468], [5.762, 9.239, 5.634], [9.602, 8.84, 9.143], [8.919, 4.448, 17.05], [7.313, 3.201, 17.337], [3.314, 8.409, 15.156], [3.842, 9.388, 21.338], [0.34, 5.507, 22.818], [2.089, 1.552, 22.441], [0.275, 8.505, 16.517], [7.337, 4.144, 21.348], [5.473, 5.658, 18.706], [2.09, 6.804, 22.446], [9.08, 5.555, 20.866], [7.342, 7.952, 22.872], [9.077, 0.304, 20.854], [0.339, 7.95, 22.868], [3.829, 9.62, 19.225], [0.339, 4.141, 21.343], [8.577, 0.828, 14.987], [0.433, 10.438, 15.692], [1.685, 2.23, 17.936], [5.592, 8.274, 21.057], [5.485, 4.093, 17.325], [2.088, 5.554, 20.862], [10.346, 4.572, 12.861], [8.996, 0.454, 18.768], [7.337, 2.699, 22.87], [7.339, 9.39, 21.338], [9.086, 3.028, 21.054], [9.131, 5.83, 18.733], [9.088, 8.274, 21.054], [0.338, 9.389, 21.339], [7.334, 0.257, 22.812], [0.169, 4.36, 19.091], [7.48, 8.37, 17.244], [7.422, 8.142, 15.33], [9.085, 1.554, 22.44], [5.588, 3.028, 21.056], [3.741, 8.439, 17.206], [5.591, 5.556, 20.864], [7.139, 1.593, 18.5], [2.016, 4.743, 17.256], [0.285, 3.481, 17.084], [7.66, 1.301, 12.898], [3.841, 0.254, 22.811], [2.091, 3.025, 21.051], [0.34, 2.698, 22.863], [2.242, 0.457, 18.692], [5.586, 0.305, 20.852], [3.84, 7.949, 22.868], [7.342, 4.331, 19.148], [2.09, 8.275, 21.054], [7.415, 9.622, 19.195], [5.591, 6.803, 22.45], [6.185, 10.08, 14.061], [3.466, 3.299, 17.614], [5.587, 1.55, 22.441], [0.362, 10.139, 19.064], [3.786, 4.447, 19.274], [0.331, 0.257, 22.81], [5.567, 0.27, 18.771], [4.105, 1.653, 18.65], [1.957, 6.079, 18.812], [3.615, 2.438, 15.816], [0.33, 7.594, 14.864], [9.473, 1.844, 17.336], [7.336, 5.508, 22.828], [9.088, 6.805, 22.45], [3.836, 2.697, 22.87], [3.84, 4.141, 21.345], [2.086, 0.302, 20.858], [2.684, 10.199, 16.963], [3.839, 5.507, 22.82], [1.84, 7.654, 17.441], [1.912, 1.1, 14.45], [3.386, 5.968, 14.068], [0.238, 6.886, 19.311], [7.123, 0.88, 14.502], [9.096, 1.303, 13.641], [5.172, 0.239, 13.033], [8.966, 9.813, 17.105], [0.816, 3.101, 15.216], [4.327, 4.864, 13.387], [9.279, 7.3, 17.258], [7.107, 6.826, 18.508], [1.204, 6.931, 12.967], [7.619, 8.325, 12.685], [9.52, 0.543, 16.1], [4.837, 6.822, 16.342], [5.41, 7.538, 13.769], [5.638, 9.434, 17.273], [0.551, 3.297, 13.508]]}, "structure_after_r2SCAN": {"cell_angstrom": [10.5, 10.5, 28.0], "elements": "O O Si O O O O Si O O O Si O O O Si O Si Si O O O O O O O Si O Si Si O O O Si O O Si O Si O Si O O O O Si O O Si O Si O O O O Si O O Si O O Si Si O O Si Si O Si Si O O O Hf O Hf O Hf Hf Hf Hf Hf O O O O O Hf O O O O O O O Hf O Hf O Hf O Hf O O Hf O Hf O Hf O O O Hf O O O O Hf O O O O O Hf O Hf Hf O O O Hf O Hf O O O O Hf O Hf O O O O Th O O Be Be Be O O Be O O Th O Be O O O Be", "tags": "011101100111100111110100110110010101000001100110000011000111101100001101111222121222221211121211222122211122121111222122121211211211111122222121111111111111111111", "positions_angstrom": [[8.967, 6.445, 8.171], [1.626, 9.092, 12.244], [2.468, 2.529, 11.467], [4.876, 6.667, 9.834], [9.405, 0.626, 8.057], [9.816, 7.337, 11.883], [9.435, 5.017, 10.317], [9.169, 3.607, 6.302], [5.308, 5.463, 5.343], [4.178, 1.12, 13.74], [4.525, 4.965, 11.892], [8.23, 7.124, 11.746], [3.62, 6.771, 18.712], [7.286, 8.563, 7.934], [1.901, 3.538, 7.584], [1.783, 10.059, 10.967], [5.052, 0.06, 11.474], [1.925, 4.28, 9.009], [9.598, 10.412, 9.486], [2.801, 9.614, 9.769], [4.008, 9.13, 7.423], [3.521, 4.81, 9.291], [6.119, 5.39, 7.775], [0.86, 5.498, 8.844], [3.974, 2.48, 10.91], [8.482, 0.457, 10.509], [3.455, 10.267, 8.419], [8.62, 3.006, 11.427], [6.52, 8.408, 13.911], [6.698, 5.622, 6.224], [3.082, 10.198, 5.261], [0.509, 0.141, 10.173], [2.336, 0.606, 7.595], [7.732, 1.682, 11.271], [7.866, 4.524, 5.876], [2.063, 3.112, 12.92], [9.377, 0.523, 6.43], [7.292, 7.122, 5.868], [1.704, 3.716, 5.981], [3.676, 7.601, 5.128], [1.979, 0.696, 6.0], [2.43, 6.48, 11.151], [7.908, 5.584, 12.235], [3.804, 6.419, 7.308], [4.608, 0.813, 8.941], [4.711, 2.302, 14.741], [6.124, 1.86, 15.497], [8.884, 2.026, 5.977], [8.414, 7.812, 8.845], [9.402, 3.874, 7.887], [4.685, 5.792, 8.499], [0.396, 0.261, 5.852], [1.636, 3.306, 10.265], [2.191, 0.942, 11.755], [2.661, 4.949, 5.418], [9.754, 5.168, 8.792], [0.123, 4.007, 5.619], [-0.124, 1.651, 13.227], [4.112, 6.943, 14.816], [4.947, 3.722, 14.127], [7.713, 7.388, 10.232], [7.172, 8.71, 6.3], [9.049, 4.503, 11.79], [6.43, 2.037, 10.403], [8.358, 9.813, 5.931], [4.127, 9.036, 5.807], [3.829, 6.07, 5.725], [2.122, 2.226, 5.424], [3.844, 5.88, 10.844], [4.997, 1.289, 10.457], [5.762, 9.239, 5.634], [9.603, 8.828, 9.153], [8.647, 4.32, 16.956], [7.06, 3.038, 17.242], [3.114, 8.187, 15.128], [3.527, 9.209, 21.235], [0.026, 5.328, 22.715], [1.774, 1.372, 22.339], [0.015, 8.432, 16.51], [7.023, 3.965, 21.245], [5.182, 5.485, 18.572], [1.776, 6.624, 22.343], [8.765, 5.375, 20.764], [7.027, 7.773, 22.77], [8.763, 0.124, 20.752], [0.025, 7.77, 22.766], [3.525, 9.449, 19.129], [0.025, 3.962, 21.241], [8.399, 0.816, 14.91], [0.168, 10.347, 15.647], [1.393, 2.064, 17.826], [5.278, 8.094, 20.954], [5.204, 3.907, 17.221], [1.774, 5.374, 20.76], [10.283, 4.526, 12.851], [8.673, 0.31, 18.676], [7.023, 2.52, 22.768], [7.025, 9.211, 21.236], [8.772, 2.848, 20.952], [8.831, 5.683, 18.642], [8.774, 8.094, 20.951], [0.024, 9.21, 21.237], [7.02, 0.078, 22.71], [-0.106, 4.198, 19.002], [7.19, 8.212, 17.194], [7.234, 8.004, 15.282], [8.771, 1.374, 22.338], [5.273, 2.848, 20.954], [3.462, 8.252, 17.182], [5.276, 5.377, 20.762], [6.83, 1.436, 18.421], [1.737, 4.584, 17.157], [0.012, 3.339, 16.983], [7.511, 1.296, 12.829], [3.526, 0.075, 22.708], [1.777, 2.845, 20.949], [0.025, 2.518, 22.761], [1.936, 0.298, 18.591], [5.272, 0.125, 20.75], [3.526, 7.769, 22.766], [7.048, 4.152, 19.048], [1.775, 8.095, 20.951], [7.11, 9.456, 19.103], [5.277, 6.624, 22.348], [6.07, 9.977, 13.985], [3.18, 3.132, 17.502], [5.273, 1.371, 22.338], [0.048, 9.967, 18.941], [3.498, 4.262, 19.17], [0.017, 0.077, 22.708], [5.268, 0.119, 18.674], [3.794, 1.474, 18.524], [1.651, 5.898, 18.728], [3.383, 2.252, 15.72], [0.146, 7.551, 14.857], [9.163, 1.731, 17.289], [7.022, 5.328, 22.726], [8.774, 6.625, 22.347], [3.522, 2.517, 22.768], [3.525, 3.961, 21.242], [1.772, 0.122, 20.756], [2.345, 9.972, 16.89], [3.525, 5.327, 22.717], [1.557, 7.482, 17.398], [1.693, 0.915, 14.348], [3.252, 5.793, 14.07], [-0.058, 6.705, 19.256], [6.959, 0.804, 14.414], [8.939, 1.281, 13.576], [5.063, 0.132, 12.957], [8.634, 9.714, 16.997], [0.606, 2.964, 15.148], [4.16, 4.714, 13.338], [9.006, 7.209, 17.239], [6.829, 6.657, 18.46], [1.136, 6.933, 12.982], [7.468, 8.212, 12.65], [9.265, 0.429, 16.045], [4.695, 6.657, 16.346], [5.233, 7.435, 13.748], [5.339, 9.29, 17.188], [0.463, 3.231, 13.476]]}, "run_times": ["melt and quench of 2 cells with the learned potential PET-MAD, 64 runs (162 atoms): 2,350 to 7,315 s each on 4 vCPUs (AMD EPYC, Intel Xeon).", "r²SCAN relaxation, 128 runs (162 atoms): 141 to 1,270 s each on 16 vCPUs (AMD EPYC, Intel Xeon).", "HSE06 single point, 4 runs (162 atoms): 645 to 1,052 s each on 16 vCPUs (AMD EPYC, Intel Xeon)."]}